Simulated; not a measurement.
{"formula": "CsAgTeS3", "space_group": "P2_1/c", "property": "relaxed structure and formation energy", "method": {"name": "r²SCAN+rVV10", "program": "dft", "known_error": "On compounds with a large volume per atom in our tests, it missed measured formation enthalpies by 0.06 eV per atom and volumes by 1.7% on average. Its competing phases and elements may have used any of our builds. Put on one zero, their energies agreed within 0.13 meV per atom in nine of ten, but about one magnetic run in fifty ended in another state."}, "notes": ["The values with spin–orbit coupling rest on a further run, with no atom moved. All the others leave it out.", "The hull is built from a list of measured and predicted phases of these elements, in the same method. Most of those were relaxed by a learned potential and then loosely by DFT, which in a few left the potential's cell as it was.", "In our tests the cohesive energies of 22 transition metals missed by 0.4 eV per atom on average, and a compound carries its elements' errors in proportion.", "A label such as S1 counts that element's sites, in the structure's order.", "The formation energy is relative to bcc Cs, fcc Ag, trigonal Te and orthorhombic S₈.", "Our list of phases has no other structure of this formula, so none was compared.", "r²SCAN+rVV10 puts Cu's and Ag's filled d levels too high, so such a compound's gap is typically 0.6 to 1.1 eV too narrow, and can close."], "structure": {"cell": {"a": 7.827, "b": 10.795, "c": 8.571, "beta": 106.09}, "sites": [["Cs", "4e", 0.0099, 0.2329, 0.3824], ["Ag", "4e", 0.4248, 0.7464, 0.4787], ["Te", "4e", 0.42, 0.0074, 0.2289], ["S", "4e", 0.2433, 0.5532, 0.9012], ["S", "4e", 0.2431, 0.5461, 0.4661], ["S", "4e", 0.3772, 0.2269, 0.2223]], "relaxed_in": "r²SCAN+rVV10", "before_relaxation": {"source": "a calculated one from the Materials Cloud three-dimensional crystals database, as copied in the data set Massive Atomic Diversity", "space_group": "P2_1/c", "cell": {"a": 7.786, "b": 10.674, "c": 8.431, "beta": 105.65}, "sites": [["Cs", "4e", 0.0133, 0.2407, 0.381], ["Ag", "4e", 0.424, 0.7485, 0.4803], ["Te", "4e", 0.4321, 0.0082, 0.2321], ["S", "4e", 0.2489, 0.5509, 0.9093], ["S", "4e", 0.2498, 0.5472, 0.463], ["S", "4e", 0.3792, 0.2323, 0.2213]]}}, "values": {"formation_energy_eV_per_atom": -0.533, "energy_above_hull_meV_per_atom": 0, "cohesive_energy_eV_per_atom": 3.15, "band_gap_eV": 2.08, "gap_is_direct": true, "least_direct_gap_eV": 2.08, "density_g_per_cm3": 4.43, "volume_Å3_per_atom": 28.99, "magnetic_order": "none", "formation_energy_with_spin_orbit_eV_per_atom": -0.527, "band_gap_with_spin_orbit_eV": 2.04, "least_direct_gap_with_spin_orbit_eV": 2.04, "dimensions_of_bonding": 3, "is_polar": false, "nearest_neighbours_Å": {"Te–S": 2.37, "Ag–S": 2.57, "Cs–S": 3.51}, "neighbours": {"Cs": "8 S at 3.51 to 3.82 Å", "Ag": "4 S (2 at 2.57, 1 at 2.62 and 1 at 2.63 Å) [AgS₄ tetrahedron, angles 106 to 116°]", "Te": "3 S (1 at 2.37, 1 at 2.38 and 1 at 2.39 Å) [TeS₃ trigonal pyramid]", "S1": "1 Te at 2.38 Å, 1 Ag at 2.57 Å (Te–S–Ag 91°) and 3 Cs (1 at 3.54, 1 at 3.57 and 1 at 3.63 Å)", "S2": "1 Te at 2.37 Å, 1 Ag at 2.57 Å (Te–S–Ag 90°) and 3 Cs (1 at 3.57, 1 at 3.69 and 1 at 3.82 Å)", "S3": "1 Te at 2.39 Å, 2 Ag at 2.62 and 2.63 Å and 2 Cs at 3.51 Å"}, "shortest_distances_of_other_pairs_Å": {"Cs–Ag": 3.91}, "lowest_mixture_of_other_formulas": [{"formula": "Ag2TeS3", "space_group": "Cc", "share_of_atoms": 0.5, "formation_energy_eV_per_atom": -0.085, "structure_is_from": "the Materials Project"}, {"formula": "Cs2TeS3", "space_group": "P2_1/c", "share_of_atoms": 0.5, "formation_energy_eV_per_atom": -0.92, "structure_is_from": "the Materials Project"}], "energy_above_that_mixture_meV_per_atom": -30}, "measured": ["Measured on CsAgTeS3 (β-KAgTeS3 type): band gap 2.4 eV."], "notes_on_the_results": {"notes": ["DFT reaches this structure both by itself and after a learned potential has taken the relaxation's first steps. No distortion of lower symmetry was looked for, except any that an order of spins or orbitals brings, so the crystal may be unstable against one.", "Through its 4 S, Ag shares corners with 2 Ag (Ag–S–Ag 110°) and 4 Te. Through its 3 S, Te shares corners with 4 Ag. That count leaves out Cs.", "No moments survive from a start with parallel spins.", "The band gap is direct, at Γ."]}, "run_times": {"relaxation_and_ground_state": ["The learned potential PET-MAD, first guess at the structure, which DFT may not use (24 atoms): 13 s on 4 vCPUs (AMD EPYC).", "r²SCAN+rVV10 single point, 3 runs (24 atoms): from 12 s (16 k-points, spin-polarised) to 17 s (60 k-points) on 16 vCPUs (AMD EPYC), summing to 42 s.", "r²SCAN+rVV10 single point (24 atoms, 8 k-points): 22 s on 4 vCPUs (AMD EPYC).", "r²SCAN+rVV10 relaxation, 2 runs (24 atoms, 12 k-points): 10 s (5 steps) and 17 s (7 steps) on 16 vCPUs (AMD EPYC).", "r²SCAN+rVV10 single point with band energies, 2 runs (24 atoms, 16 k-points): 15 s (bands at 24 k-points) and 23 s (bands at 68 k-points) on 16 vCPUs (AMD EPYC).", "r²SCAN+rVV10+SOC single point with band energies (24 atoms, 8 k-points, bands at 13 k-points): 26 s on 16 vCPUs (AMD EPYC).", "Together these used 38 vCPU-minutes."]}}